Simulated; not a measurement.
{"material": "amorphous Y₀.₈Al₀.₂O₁.₅ on GaN", "family": "amorphous insulators on GaN and silicon carbide", "design": {"channel": "GaN", "host": "Y", "guest": "Al", "share": 0.2, "nitrogen": 0}, "what": "one cell of amorphous Y₀.₈Al₀.₂O₁.₅", "formula": "Al8Y32O60", "method": "Quenched from the melt with the learned potential PET-MAD, which also gave the vibrations, and relaxed with its cell in r²SCAN (our DFT code). The gap with vibrations is from one snapshot, so its difference from the gap at rest is noisy. A gap is at Γ. It passes over one filled level for every 20 anions, and up to as many empty ones that are spread over fewer than ten atoms. The optical permittivity is from r²SCAN in VASP.", "check_against_measurements": {"summary": "Barriers for holes were compared with 18 photoemission values from three groups, mostly of simple oxides on GaN. A change of insulator within one group's values was 0.63 eV off, against 1.03 eV for predicting no change, but among the metal oxides alone it was hardly better than predicting no change. Barriers for electrons failed the same check (1.6 eV off, no better than no change), and oxynitrides, the interface's own dipole and the other properties are unchecked.", "properties": {"barrier for holes": {"bar": "missed, with an error in a change of 0.63 eV, where 0.5 was allowed and predicting no change gives 1.03", "least_change_taken_as_resolved": "0.65 eV"}}, "failed": {"barrier for electrons": "an error in a change of 1.63 eV, against a bar of 0.50 and 1.60 for predicting no change"}}, "known_limit": "Against 12 measured cases on GaN and SiC, ten of this method's conduction edges were within about 0.8 eV, as often high as low. MgO's was about 3 eV too low, and that of an oxide of Al and Ti 1.5 eV too high. So a change in the barrier for electrons between insulators was no better than predicting none.", "caveats": ["By our own rule, a cell is partly crystallised if its cations' strongest Bragg peak is over half a perfect crystal's. Glassy ones have 0.15 to 0.4 of it, and some lie between.", "The hybrid's gaps of these glasses can miss those of real films by about 2 eV either way. Silica's is 9.9 eV against a measured 8.9 (Afanas'ev and Stesmans, 2000), and MgO's barriers on GaN are 2.3 eV for holes and 0.1 for electrons, against a measured 1.2 and 2.8 (Supardan and colleagues, 2019)."], "quench_ps": 13.8, "partly_crystallised": false, "density_g_cm3": 4.573, "optical_permittivity_zz": 3.563, "gap_ev": {"r2scan": 4.048, "hse06": 5.049, "dielectric_dependent_pbe0": 6.063, "dielectric_dependent_pbe0_with_vibrations": 5.699}, "cations": {"Al": {"anions_around": 4.25, "median_bond_angstrom": 1.783}, "Y": {"anions_around": 6.062, "median_bond_angstrom": 2.286}}, "largest_force_left_ev_angstrom": 0.023, "structure_from_learned_potential": {"lattice_angstrom": [[11.393, 0.0, 0.0], [0.0, 11.393, 0.0], [0.0, 0.0, 11.393]], "sites_fractional": [["O", 0.9668, 0.8597, 0.4883], ["Y", 0.7212, 0.5882, 0.2898], ["Y", 0.233, 0.9702, 0.6943], ["Y", 0.8875, 0.0249, 0.4114], ["O", 0.3274, 0.0919, 0.8276], ["O", 0.3003, 0.0291, 0.532], ["O", 0.1583, 0.6038, 0.8034], ["Y", 0.0093, 0.9723, 0.8936], ["Al", 0.3099, 0.1578, 0.1917], ["Y", 0.6552, 0.5098, 0.8981], ["O", 0.1696, 0.6058, 0.159], ["O", 0.5477, 0.9834, 0.6171], ["Y", 0.7604, 0.1708, 0.95], ["Y", 0.5252, 0.325, 0.0926], ["O", 0.933, 0.1061, 0.009], ["O", 0.3906, 0.2855, 0.226], ["O", 0.5204, 0.2571, 0.6523], ["O", 0.6843, 0.1999, 0.14], ["Y", 0.2759, 0.3838, 0.6315], ["O", 0.4228, 0.8058, 0.0445], ["Y", 0.3263, 0.9251, 0.3673], ["Al", 0.9092, 0.8588, 0.6414], ["O", 0.0965, 0.1017, 0.7767], ["O", 0.6184, 0.4234, 0.2316], ["O", 0.1735, 0.5098, 0.5341], ["Y", 0.3519, 0.5474, 0.8621], ["O", 0.8971, 0.7172, 0.2505], ["Y", 0.4894, 0.1999, 0.8277], ["O", 0.1626, 0.9404, 0.0147], ["Y", 0.1147, 0.6776, 0.6208], ["O", 0.1109, 0.2655, 0.5153], ["O", 0.7211, 0.4753, 0.7241], ["Y", 0.0033, 0.4287, 0.4445], ["O", 0.4696, 0.7856, 0.3692], ["O", 0.6225, 0.7005, 0.1654], ["O", 0.1118, 0.3551, 0.7524], ["O", 0.4796, 0.1363, 0.0212], ["Y", 0.348, 0.9709, 0.9886], ["O", 0.9379, 0.5102, 0.8498], ["O", 0.753, 0.6618, 0.9475], ["O", 0.8522, 0.1512, 0.5535], ["Y", 0.2015, 0.2358, 0.8885], ["Y", 0.4295, 0.6898, 0.1984], ["O", 0.6807, 0.1143, 0.7804], ["Y", 0.0439, 0.1151, 0.1701], ["O", 0.3791, 0.5371, 0.6685], ["Al", 0.0884, 0.4753, 0.8495], ["O", 0.5216, 0.6269, 0.8699], ["O", 0.5574, 0.749, 0.6067], ["Al", 0.71, 0.9707, 0.7248], ["O", 0.5083, 0.0228, 0.3702], ["O", 0.6283, 0.258, 0.4383], ["Y", 0.8252, 0.8661, 0.1543], ["O", 0.3509, 0.3454, 0.8281], ["O", 0.2059, 0.1378, 0.3074], ["O", 0.3684, 0.0159, 0.1834], ["O", 0.8537, 0.2769, 0.799], ["O", 0.6811, 0.9467, 0.053], ["O", 0.3724, 0.5528, 0.3399], ["Y", 0.4196, 0.6491, 0.516], ["O", 0.0124, 0.6288, 0.446], ["O", 0.2445, 0.7904, 0.2643], ["O", 0.882, 0.7029, 0.6669], ["O", 0.3643, 0.8544, 0.7652], ["O", 0.923, 0.1809, 0.2984], ["Y", 0.6221, 0.8823, 0.451], ["Y", 0.5767, 0.0419, 0.1823], ["Y", 0.5998, 0.7819, 0.9744], ["Y", 0.9063, 0.7052, 0.8605], ["O", 0.062, 0.8559, 0.7135], ["Al", 0.9139, 0.7379, 0.4038], ["Y", 0.7596, 0.2848, 0.2973], ["O", 0.6249, 0.3219, 0.9263], ["Al", 0.2078, 0.2659, 0.3955], ["O", 0.2108, 0.2006, 0.0798], ["Y", 0.7057, 0.6271, 0.5973], ["O", 0.1536, 0.3896, 0.313], ["O", 0.6172, 0.874, 0.8062], ["Al", 0.5032, 0.8596, 0.7047], ["Y", 0.4636, 0.1336, 0.5177], ["O", 0.7618, 0.7166, 0.437], ["Y", 0.1035, 0.7946, 0.1352], ["O", 0.9004, 0.3938, 0.6032], ["O", 0.9926, 0.9436, 0.2306], ["O", 0.2511, 0.749, 0.5094], ["O", 0.5951, 0.5411, 0.4617], ["O", 0.7387, 0.9614, 0.3078], ["O", 0.8534, 0.9196, 0.7857], ["Y", 0.1901, 0.6184, 0.3539], ["O", 0.4085, 0.4882, 0.0562], ["O", 0.9552, 0.8154, 0.0059], ["O", 0.3453, 0.2932, 0.4683], ["Y", 0.9972, 0.2181, 0.6601], ["Y", 0.4925, 0.3974, 0.3782], ["Al", 0.8651, 0.4219, 0.7489], ["O", 0.1543, 0.4162, 0.9716], ["Y", 0.7098, 0.2613, 0.6256], ["O", 0.7713, 0.9246, 0.5843], ["O", 0.8474, 0.4476, 0.3332], ["Y", 0.2388, 0.4297, 0.1384]]}, "structure_after_r2scan": {"lattice_angstrom": [[11.375, 0.378, 0.144], [0.378, 11.385, -0.164], [0.144, -0.164, 11.291]], "sites_fractional": [["O", 0.9375, 0.8562, 0.4919], ["Y", 0.703, 0.5932, 0.2989], ["Y", 0.2145, 0.9274, 0.65], ["Y", 0.91, 0.0241, 0.3899], ["O", 0.3491, 0.1077, 0.8297], ["O", 0.2852, 0.0258, 0.5137], ["O", 0.1125, 0.6044, 0.8146], ["Y", 0.0203, 0.9723, 0.8835], ["Al", 0.3478, 0.1611, 0.1574], ["Y", 0.7001, 0.5125, 0.9071], ["O", 0.1894, 0.6096, 0.1567], ["O", 0.518, 0.9828, 0.6205], ["Y", 0.7787, 0.1895, 0.9457], ["Y", 0.5325, 0.3437, 0.1032], ["O", 0.9525, 0.117, 0.0], ["O", 0.3942, 0.2944, 0.2327], ["O", 0.5181, 0.2593, 0.6552], ["O", 0.6981, 0.2031, 0.1357], ["Y", 0.2788, 0.4005, 0.6432], ["O", 0.3705, 0.7633, 0.0172], ["Y", 0.3414, 0.9434, 0.3397], ["Al", 0.8876, 0.8549, 0.6495], ["O", 0.1103, 0.0851, 0.755], ["O", 0.6176, 0.4248, 0.2483], ["O", 0.1638, 0.5053, 0.5325], ["Y", 0.3725, 0.5803, 0.8725], ["O", 0.8617, 0.717, 0.2552], ["Y", 0.4889, 0.2253, 0.8402], ["O", 0.1766, 0.9675, 0.0034], ["Y", 0.088, 0.6627, 0.6216], ["O", 0.1109, 0.256, 0.4826], ["O", 0.7187, 0.4597, 0.7191], ["Y", 0.0056, 0.4244, 0.427], ["O", 0.476, 0.7957, 0.3844], ["O", 0.5921, 0.6658, 0.1547], ["O", 0.1061, 0.3527, 0.7441], ["O", 0.4715, 0.1703, 0.0405], ["Y", 0.3614, 0.9626, 0.9547], ["O", 0.9113, 0.4981, 0.8482], ["O", 0.7698, 0.6808, 0.9682], ["O", 0.866, 0.1273, 0.5527], ["Y", 0.1959, 0.2281, 0.8789], ["Y", 0.4056, 0.6588, 0.1862], ["O", 0.6753, 0.1172, 0.8019], ["Y", 0.0715, 0.1132, 0.1565], ["O", 0.3646, 0.5589, 0.6783], ["Al", 0.0683, 0.4658, 0.854], ["O", 0.5525, 0.6209, 0.8678], ["O", 0.5485, 0.7508, 0.6263], ["Al", 0.7003, 0.965, 0.7725], ["O", 0.5119, 0.037, 0.3741], ["O", 0.6463, 0.261, 0.4407], ["Y", 0.8507, 0.861, 0.1446], ["O", 0.3359, 0.3643, 0.8381], ["O", 0.241, 0.1345, 0.2845], ["O", 0.4008, 0.0025, 0.1553], ["O", 0.8613, 0.2649, 0.7818], ["O", 0.6808, 0.9232, 0.0734], ["O", 0.371, 0.5588, 0.3553], ["Y", 0.4151, 0.6673, 0.5192], ["O", 0.0038, 0.6277, 0.4363], ["O", 0.2538, 0.7915, 0.271], ["O", 0.8763, 0.6967, 0.6735], ["O", 0.3471, 0.8584, 0.7692], ["O", 0.9398, 0.1841, 0.2867], ["Y", 0.6225, 0.8888, 0.4647], ["Y", 0.5978, 0.0509, 0.1932], ["Y", 0.5978, 0.7711, 0.9953], ["Y", 0.9238, 0.7052, 0.865], ["O", 0.0409, 0.8499, 0.711], ["Al", 0.8924, 0.7339, 0.4063], ["Y", 0.7702, 0.2898, 0.2948], ["O", 0.638, 0.3398, 0.9369], ["Al", 0.2263, 0.2671, 0.3762], ["O", 0.2259, 0.2094, 0.0696], ["Y", 0.6938, 0.6215, 0.6119], ["O", 0.1617, 0.394, 0.3006], ["O", 0.5763, 0.898, 0.84], ["Al", 0.4908, 0.8697, 0.7153], ["Y", 0.4418, 0.1311, 0.5327], ["O", 0.746, 0.7143, 0.4537], ["Y", 0.1568, 0.8022, 0.1077], ["O", 0.9041, 0.3808, 0.5846], ["O", 0.0167, 0.9405, 0.221], ["O", 0.2274, 0.7546, 0.5322], ["O", 0.5862, 0.5443, 0.4757], ["O", 0.7523, 0.9671, 0.3109], ["O", 0.8429, 0.9106, 0.8203], ["Y", 0.1855, 0.6247, 0.3547], ["O", 0.4019, 0.4948, 0.0579], ["O", 0.9932, 0.8137, 0.0027], ["O", 0.3434, 0.299, 0.475], ["Y", 0.0136, 0.2076, 0.6347], ["Y", 0.4959, 0.3952, 0.3964], ["Al", 0.8669, 0.4083, 0.7313], ["O", 0.1099, 0.3988, 0.9807], ["Y", 0.7126, 0.2444, 0.6238], ["O", 0.7414, 0.9147, 0.6266], ["O", 0.8451, 0.4552, 0.324], ["Y", 0.2306, 0.4196, 0.1213]]}, "run_times": ["r²SCAN and HSE06 on the channel's crystal in our DFT code (4 atoms): 11 s on 16 vCPUs (Intel Xeon).", "melt, quench and vibrations of the glass with PET-MAD, 6 runs (100 atoms): 1,628 to 1,835 s each on 4 vCPUs (AMD EPYC, Intel Xeon).", "r²SCAN relaxation of the glass in our DFT code, 6 runs (100 atoms): 88 to 340 s each on 16 vCPUs (AMD EPYC, Intel Xeon).", "levels of the glass in our DFT code, once with HSE06 and twice with dielectric-dependent PBE0, 6 runs (100 atoms): 212 to 380 s each on 16 vCPUs (AMD EPYC, Intel Xeon).", "melt and quench of the insulator on the channel with PET-MAD, 10 runs (287 atoms): 1,288 to 1,955 s each on 16 vCPUs (AMD EPYC).", "r²SCAN relaxation of the stack in our DFT code, 10 runs (377 atoms): 424 to 1,446 s each on 16 vCPUs (AMD EPYC, Intel Xeon)."]}